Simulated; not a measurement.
{"formula": "Sr2Rh4GaSn3", "space_group": "P-4m2", "property": "Mössbauer parameters", "of": {"nucleus": "119Sn"}, "method": {"name": "r²SCAN", "program": "dft", "known_error": "In our tests its isomer shifts missed 27 measured ones by 0.12 mm/s on average, and its splittings were typically a quarter off, and too large for tin(II)."}, "notes": ["The parameters are for atoms at rest. Velocities are for the γ ray of 23.87 keV. The splitting has the sign of eQVzz, for the excited level's tabulated quadrupole moment Q of −132 mb (Stone, IAEA, INDC(NDS)-0833, 2021). A site's number counts its element's sites in the structure's order.", "The isomer shift is against CaSnO₃ or SnO₂, from the density at the nucleus by a straight line that is fitted to the measured shifts of 27 sites. How well it ranks similar crystals hasn't been tested.", "Spin–orbit coupling is left out, which can move the gradients at and beside Sn. In our tests it moved some heavy elements' by next to nothing, and Bi's in Bi₂Se₃ by over half."], "values": {"sites": {"Sn1": {"isomer_shift_mm_per_s": 1.76, "quadrupole_splitting_mm_per_s": 0.61, "Vzz_1e21_V_per_m2": -7.32, "asymmetry": 0, "Vzz_axis": "along c"}, "Sn2": {"isomer_shift_mm_per_s": 1.72, "quadrupole_splitting_mm_per_s": 0.52, "Vzz_1e21_V_per_m2": -6.23, "asymmetry": 0.03, "Vzz_axis": "along c (towards a neighbouring Rh)"}}, "mean_isomer_shift_mm_per_s": 1.73}, "structure": {"cell": {"a": 4.475, "c": 10.711}, "sites": [["Sr", "2g", 0, 0.5, 0.2503], ["Rh", "1a", 0, 0, 0], ["Rh", "1b", 0.5, 0.5, 0], ["Rh", "2g", 0, 0.5, 0.624], ["Ga", "1c", 0.5, 0.5, 0.5], ["Sn", "1d", 0, 0, 0.5], ["Sn", "2g", 0, 0.5, 0.8718]], "relaxed_in": "r²SCAN", "starting_structure": "a calculated one from the Alexandria database"}, "ground_state": {"method": "r²SCAN", "program": "dft", "energy_above_hull_meV_per_atom": 21, "magnetic_order": "none"}, "notes_on_the_results": {"notes": ["By Löwdin's projections, Sn1's valence shell holds 1.27 s and 2.56 p electrons, of which the p orbital along the axis of Vzz holds 0.95 electrons, and the two across it 0.81 each on average; Sn2's valence shell holds 1.30 s and 2.73 p electrons, of which the p orbital along the axis of Vzz holds 0.94 electrons, and the two across it 0.90 each on average. These counts move charge from anions to cations, so they compare only between sites with like neighbours, and to about 0.03 electron. In our tests an imbalance of under 0.2 electron followed the gradient poorly. In a few test crystals an s electron was worth about +3.6 mm/s of shift, and a p electron −0.4."]}, "run_times": {"this_property": ["r²SCAN single point with electric field gradients (10 atoms, 1,960 k-points): 49 s on 16 vCPUs (Intel Xeon).", "r²SCAN single point with electric field gradients (10 atoms, 864 k-points): 58 s on 4 vCPUs (Intel Xeon).", "r²SCAN single point (10 atoms, 384 k-points): 45 s on 4 vCPUs (Intel Xeon).", "Together these used 20 vCPU-minutes."]}}